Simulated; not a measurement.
{"formula": "Sm(IO3)3", "space_group": "P2_1/c", "property": "point defect", "of": {"defect": "Mg on Sm's site"}, "method": {"name": "DD-RSH-CAM supercell at one k-point, with the atoms held where r²SCAN left them after a search in PBEsol, and corrected for its size", "program": "VASP 6.6.1, with our DFT code for the band gap and the permittivities, and pydefect 0.10.1 for the correction", "known_error": "Four deep acceptors' levels were 0.4 to 1.2 eV deeper than measured."}, "notes": ["Charges from +3 to −1 were calculated, in a supercell of 104 atoms whose images lie 11.2 Å apart. There, at one mean-value k-point, away from Γ, VASP relaxed 18 defect structures with PBEsol, and then, with r²SCAN, the best at each charge that the defect held. A relaxation stops, often at its first step in the second functional, once it is predicted to gain under 4 meV more in the first or 8 meV in the second, and that gain is counted. One that runs out of steps may have up to 50 meV left. The size correction (after Kumagai and Oba) uses a static permittivity of 7.9 to 9.7 by axis.", "This Mg has no valence electron left to give once the defect's charge is −1, so at +1 and +3 the further holes are on the host's atoms. Only the nearest neighbours are listed, so longer bonds may be left out.", "The remaining notes are on the crystal's structure and ground state.", "Sm is calculated as trivalent, with its 4f electrons held in the core, so their moment and levels are left out. Its PAW file is pslibrary's, regenerated with an added f projector that was set by agreement with VASP.", "Sm's empty 4f level may really lie below the conduction band, and narrow the gap.", "The gap in r²SCAN is usually too narrow, unless a real 4f level lies inside it.", "The ground state's values with spin–orbit coupling are our DFT code's without it, plus the changes that VASP finds in r²SCAN, since our DFT code can't add it with our PAW files that hold 4f electrons in the core."], "caution": "Some of these results are doubtful; see the notes after them.", "structure": {"cell": {"a": 7.205, "b": 8.596, "c": 13.499, "beta": 99.6}, "sites": [["Sm", "4e", 0.1736, 0.2433, 0.1444], ["I", "4e", 0.1692, 0.7061, 0.112], ["I", "4e", 0.2681, 0.0223, 0.8904], ["I", "4e", 0.3282, 0.544, 0.8578], ["O", "4e", 0.0224, 0.5232, 0.3873], ["O", "4e", 0.0283, 0.1691, 0.4864], ["O", "4e", 0.1478, 0.6919, 0.825], ["O", "4e", 0.1586, 0.5274, 0.1824], ["O", "4e", 0.233, 0.2086, 0.8256], ["O", "4e", 0.3207, 0.0792, 0.0205], ["O", "4e", 0.338, 0.0285, 0.2327], ["O", "4e", 0.3627, 0.6641, 0.0466], ["O", "4e", 0.4745, 0.1727, 0.6354]], "relaxed_in": "r²SCAN", "starting_structure": "a calculated one from the Materials Project"}, "values": {"host_band_gap_eV": 6.46, "stable_charges": [3, 1, -1], "transition_levels": [{"charges": "+3/+1", "above_valence_band_eV": 1.72, "below_conduction_band_eV": 4.74}, {"charges": "+1/-1", "above_valence_band_eV": 2.01, "below_conduction_band_eV": 4.45}]}, "ground_state": {"method": "r²SCAN", "program": "our DFT code", "energy_above_hull_meV_per_atom": 6, "magnetic_order_without_4f_moments": "none"}, "notes_on_the_results": {"notes": ["VASP then ran DD-RSH-CAM on six of the defect's structures and on the perfect cell, with the atoms held. Those are the states that were stable in r²SCAN or might become so, and the hybrid hasn't tested any other charge. The valence-band top is the perfect cell's highest level, moved by r²SCAN's step from its k-point to the true top, and the gap of 6.5 eV is DD-RSH-CAM's by our DFT code. These values leave out spin–orbit coupling, which narrows the ground state's gap by 0.04 eV. The 4f electrons of Sm are held in the core, so any band edge, level or trapping that they would bring is left out. DD-RSH-CAM's share of exact exchange falls from 100% at short range to 28% at long range, which is the inverse of the crystal's electronic permittivity, and is half way between at 0.4 Å.", "As the Fermi level rises through the gap, the defect's charge goes from +3 to +1, then −1. (+3/+1) lies 1.72 eV above the valence-band top and 4.74 eV below the conduction-band bottom. It takes more than one electron at once (negative U), and there the charge +2 lies 1.49 eV higher. (+1/−1) lies 2.01 eV above the valence-band top and 4.45 eV below the conduction-band bottom. It takes more than one electron at once (negative U), and there the charge 0 lies 0.19 eV higher.", "Counting from the valence-band top, the study from r²SCAN's energies, in HSE06's gap of 5.0 eV, has (+3/0) unsettled at 0.93 eV; (0/−1) at 1.33 eV. That puts (0/−1) 3.66 eV below HSE06's conduction-band bottom. That study's energy at a charge of 0 isn't plain r²SCAN's, whose self-interaction tends to spread a carrier. The trapped hole's energy is taken from its orbital, as calculated in the same structure without that carrier.", "At a charge of −1, it has 5 O at 2.03 to 2.11 Å, where Sm had 8 O at 2.31 to 2.55 Å (of which 3 O are now 2.98 to 3.39 Å away), and lies 0.7 Å off the site. At a charge of +1, it has 5 O at 2.01 to 2.08 Å, where Sm had 8 O at 2.31 to 2.55 Å (of which 3 O are now 3.13 to 3.65 Å away), and lies 0.8 Å off the site, and one O atom has moved 1.3 Å towards the defect's site. At a charge of +3, it has 6 O at 2.05 to 2.22 Å, where Sm had 8 O at 2.31 to 2.55 Å (of which 2 O are now 2.98 to 4.33 Å away), and lies 0.8 Å off the site, and 2 O atoms have moved 1.2 to 1.3 Å off their sites, and two O have formed a bond of 1.43 Å.", "At a charge of 0, DD-RSH-CAM leaves a force of 2.6 eV/Å, net of any in the perfect cell, on an atom of a localised state that misses being stable by 0.19 eV, so that state might gain up to some tenths of an eV by relaxing. With self-interaction taken out, the study in r²SCAN traps a hole 1.33 eV from the valence-band top, at a charge of 0. Methods can differ by half an eV or more on such a carrier, even on one structure.", "At a charge of +3 at least one starting structure didn't settle, or rearranged the whole cell, and is left out.", "In the study in r²SCAN, the last hole at a charge of +3 is bound hardly more deeply, if at all, than one that traps itself in the perfect crystal, which gains 0.79 eV with its self-interaction avoided. So it may belong or pass to the host, and that charge may not be stable. In our tests on nine oxides of Zn, Cd or main-group metals, DD-RSH-CAM's gap was always wider than the measured one, by 0.7 eV on average. So this gap may be too wide, and levels may lie nearer one edge or both than is given.", "The remaining notes are on the crystal's structure and ground state.", "The crystal lies 6 meV per atom above another structure of this formula, one built by analogy with a form of PrI₃O₉, in space group P2_1/c too but with its atoms arranged differently."]}, "run_times": {"this_property": ["Our DFT code, r²SCAN DFPT permittivity and Born charges with their ground state (52 atoms, 18 k-points): 23 min on 16 vCPUs (Intel Xeon).", "Our DFT code, RPA@r²SCAN dielectric matrix at one q-point with its ground state (52 atoms, 2 k-points, 3,439 empty bands, 100 eV screening cutoff): 10 min on 16 vCPUs (Intel Xeon).", "Our DFT code, DD-RSH-CAM single point (52 atoms, 8 k-points): 7.2 min on 32 vCPUs (Intel Xeon).", "Our DFT code, DD-RSH-CAM's screened stand-in single point with band energies (52 atoms, 8 k-points, bands at 1 k-point): 5.8 min on 32 vCPUs (Intel Xeon).", "Our DFT code, r²SCAN single point (52 atoms, 18 k-points): 10 s on 16 vCPUs (AMD EPYC).", "Our DFT code, HSE06 single point with band energies (52 atoms, 8 k-points, bands at 1 k-point): 6.9 min on 32 vCPUs (Intel Xeon).", "Our DFT code, r²SCAN single point with band energies (52 atoms, 24 k-points, bands at 4 k-points): 12 s on 16 vCPUs (AMD EPYC).", "Our DFT code, r²SCAN DFPT Γ-point phonons, permittivity and Born charges with their ground state (52 atoms, 18 k-points): 83 min on 16 vCPUs (AMD EPYC).", "pydefect, finite-size charge corrections, 33 runs: 1 to 3 s each on 4 vCPUs, summing to 62 s.", "Its runs, timed or not, include those on the perfect crystal, and the semilocal search for the defect's structures."]}}